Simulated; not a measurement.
{"formula": "Cu6AgGa6", "space_group": "Immm", "property": "orbital make-up of the electronic states", "method": {"name": "r²SCAN, with Löwdin's projections of the states", "program": "our DFT code", "known_error": "In our tests on 61 crystals, our DFT code and VASP agreed within 0.05 eV on a centre and 1 point on a share nine times in ten, but another choice of orbitals often changes a share by 10 to 60% of itself, and typically moves a centre by 0.1 eV, or by 0.3 for an early metal's d and 0.7 for a metal's p."}, "notes": ["Our DFT code projects the states on free atoms' orbitals, made orthogonal by Löwdin's method, and our own script averages over energy, so counts and shares are approximate.", "A shell's centre is the mean energy of the middle 80% of its filled states, over all its element's atoms, and its marks are the means around their 10% and 90% points. Its count includes its share of the bonds, so a formally empty shell has one too.", "Energies are from the Fermi level, and states are counted down to −12 eV, or −17 for Ga 4s and Ga 4p. A shell may have gaps between its marks, so its centre is a mean and needn't be a level. Weight in a distant band can pull a mark far out, and the centre too.", "Densities of states are of both spins, and are converged to about 5%, except beside narrow peaks and in dips. Those at the Fermi level are averaged over about 0.1 eV, so beside a steep edge they take in its tail.", "The rest of the states lies in shells that aren't named, such as most elements' outer s, or in no orbital, as between the atoms. Most metals' empty p shells aren't projected on, so their neighbours' counts and shares take in part of that weight."], "values": {"filled_shells": {"Cu 3d": {"electrons_per_atom": 9.7, "centre_eV": -3.85, "lower_mark_eV": -5.1, "upper_mark_eV": -2.8}, "Ag 4d": {"electrons_per_atom": 9.8, "centre_eV": -5.22, "lower_mark_eV": -6.3, "upper_mark_eV": -4.0}, "Ga 4s": {"electrons_per_atom": 1.3, "centre_eV": -6.61, "lower_mark_eV": -10.3, "upper_mark_eV": -1.5}, "Ga 4p": {"electrons_per_atom": 2.4, "centre_eV": -4.13, "lower_mark_eV": -8.7, "upper_mark_eV": -0.8}}, "states_at_the_fermi_level_per_eV_per_atom": 0.28, "mean_states_per_eV_per_atom_in_ranges_from_the_fermi_level": {"−1.5 to 0 eV": 0.28, "−0.3 to 0 eV": 0.28, "0 to 0.3 eV": 0.29, "0 to 1.5 eV": 0.26}, "shares_at_the_fermi_level_percent": {"Ga 4p": 56, "Cu 3d": 14, "Ga 4s": 13, "Ag 4d": 2, "the rest": 14}, "states_at_the_fermi_level_per_eV_per_atom_of_its_element": {"Cu 3d": 0.086, "Ag 4d": 0.076, "Ga 4s": 0.081, "Ga 4p": 0.34}}, "structure": {"cell": {"a": 5.021, "b": 8.243, "c": 8.824}, "sites": [["Cu", "4g", 0, 0.2471, 0], ["Cu", "8k", 0.25, 0.25, 0.25], ["Ag", "2b", 0, 0.5, 0.5], ["Ga", "4h", 0, 0.1527, 0.5], ["Ga", "4i", 0, 0, 0.1708], ["Ga", "4j", 0.5, 0, 0.3393]], "relaxed_in": "r²SCAN", "starting_structure": "a calculated one from the Alexandria database"}, "ground_state": {"method": "r²SCAN", "program": "our DFT code", "energy_above_hull_meV_per_atom": 45, "magnetic_order": "none"}, "notes_on_the_results": {"notes": ["Within 1.5 eV of the Fermi level the density of states, per eV and atom and averaged over about 0.1 eV, is highest (0.37) at the lower end of that range. Within 1.5 eV of the Fermi level it is lowest (0.19) at −0.45 eV."]}, "run_times": {"this_property": ["Our DFT code, r²SCAN single point with density of states (13 atoms, 8×8×8 k-mesh, 15×15×15 k-mesh for the density of states): 63 s on 16 vCPUs (AMD EPYC)."]}}